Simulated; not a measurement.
{"formula": "Ba2PtRhN2", "space_group": "Pmmm", "property": "optical response and colour of a metal", "method": {"name": "r²SCAN", "program": "dft", "known_error": "In our tests on 21 metals, its reflectance near 633 nm missed the measured one by 4 percentage points in the median, but by 19 to 28 in copper, TiN and AuAl₂, and in an earlier test by 38 in VN."}, "notes": ["The spectrum is that of independent particles, without local fields or spin–orbit coupling. The free electrons' damping isn't calculated, but taken as 0.1 eV. The transitions between bands are smeared by 0.1 eV, and their lifetimes, which would smooth peaks and dips, are left out.", "A reflectance is a flat surface's at normal incidence, and the colour is that of its mirror reflection in daylight. They and ε are means over polarisations. The film is free-standing and has that mean ε, and the sunlight is AM1.5G. The sphere is far smaller than the wavelength, and a value for a range is a mean over photon energy. The dip is the lowest clear local minimum from 390 to 750 nm, and its place is only rough.", "The lowest plasmon is taken as the first energy at which ε₁ rises through zero with an ε₂ under 2, or under 5 if that zero is sharp. The strongest peak of energy loss can lie far higher. Over 8 eV ε₁ often grazes zero, so the plasmon can be many eV wide, and another zero could have counted. Its energy hasn't been tested against measurement."], "values": {"unscreened_plasma_energy_of_free_electrons_eV": 4.59, "least_unscreened_plasma_energy_over_polarisations_eV": 1.55, "polarisation_of_plasmon_and_onset": "along a", "lowest_plasmon_eV": 20.96, "interband_onset_eV": null, "reflectance_percent": {"450 nm": 36, "550 nm": 29, "633 nm": 44, "650 nm": 46}, "permittivity_at_633_nm": {"ε1": 0.73, "ε2": 4.1}, "dip_in_reflectance": {"wavelength_nm": 520, "reflectance_percent": 28}, "interband_ε2": {"0.5 eV": 21, "0.75 eV": 12, "1 eV": 10, "1.25 eV": 4.7, "1.5 eV": 4.7, "2 eV": 3.8, "3 eV": 5.6, "5 eV": 4.3}, "colour_CIELAB": {"L*": 63, "a*": 14, "b*": -2, "C*": 14}, "sunlight_absorbed_by_an_opaque_piece_percent": 50, "daylight_through_a_10_nm_film_percent": 62, "width_of_hyperbolic_range_eV": 1.29, "absorption_of_a_small_sphere_in_water_um2_per_um3": {"400 to 700 nm": 28, "700 to 1350 nm": 7.5}, "mean_interband_ε2_from_800_to_2500_nm": 9.5}, "structure": {"cell": {"a": 3.817, "b": 3.83, "c": 8.534}, "sites": [["Ba", "2q", 0, 0, 0.2559], ["Pt", "1f", 0.5, 0.5, 0], ["Rh", "1h", 0.5, 0.5, 0.5], ["N", "1b", 0.5, 0, 0], ["N", "1g", 0, 0.5, 0.5]], "relaxed_in": "r²SCAN", "starting_structure": "a calculated one from the Open Quantum Materials Database"}, "ground_state": {"method": "r²SCAN", "program": "dft", "energy_above_hull_meV_per_atom": 7, "magnetic_order": "none"}, "notes_on_the_results": {"notes": ["The DFT code found the electrons' ground state again for the spectrum, with its own PAW datasets, at the structure that an earlier build had relaxed. The spectrum's ε₁ includes, at each photon energy, the part from the empty bands above those that are summed, and from the atoms' cores where their datasets allow that.", "The free electrons' plasma energy is 4.59 eV (5.5 along a, 5.5 along b and 1.6 along c). The plasmon is given for light polarised along a, where the crystal conducts best. That polarisation's ε₁ first rises through zero at 2.41 eV, but with an ε₂ of 4.3 that is too damped to count as a plasmon. With such a loss a zero counts only if its width is under a fifth of its energy, and this one's width is more than that energy. The lowest zero that is sharp, or has little loss, is the plasmon at 20.96 eV.", "Up to 8 eV, the mean ε₂ of the transitions between bands has local peaks of 6.9 at 2.7 eV and 4.9 at 5.3 eV. For light polarised along a, the ε₂ of the transitions between bands is already over 1 at 0.3 eV, the lowest energy that is looked at, so no onset is given. A clear window, in which it stays under 1 just above the plasmon, is looked for only where the plasmon lies under 5 eV.", "At 633 nm, by axis, ε is −3.0 + 4.1i along a, −3.5 + 4.0i along b and 8.7 + 4.4i along c. Depending on the polarisation, it reflects 50% along a, 54% along b and 28% along c, a contrast of 26 points.", "Between 0.5 and 5 eV, a small sphere of it in water absorbs with its most prominent peak at 2.00 eV, where its cross-section for each volume is 37 μm² per μm³ and ε is −3.0 + 3.8i for the polarisation that absorbs most. The sphere's plasmon needs ε₁ near −3.5 and a small ε₂.", "From 0.62 eV to 1.91 eV the crystal is hyperbolic: ε₁ is negative for one polarisation and positive for another, and in both larger in size than ε₂. The loss matters least at 1.28 eV, where ε is −14 + 6.1i along a, −20 + 7.6i along b and 7.6 + 2.9i along c. Its lower end is set by the positive ε₁, and just beyond it ε is 4.1 + 4.2i along c. Its upper end is set by the negative ε₁, and just beyond it ε is −4.0 + 4.1i along b.", "ε₁ only grazes zero at the plasmon of 20.96 eV, so a small change in ε₁ would remove that crossing. At energies just above the plasmon it stays under 0.03, and it turns negative again at 21.28 eV. Its widest positive stretch after that is from 22.11 eV to 22.91 eV."]}, "run_times": {"this_property": ["r²SCAN single point with independent-particle optics (6 atoms, 486 k-points, 58 empty bands, k·p interpolation between the k-points): 58 s on 16 vCPUs (Intel Xeon)."]}}